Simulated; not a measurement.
{"formula": "LiInSn2Cl6", "space_group": "R3", "property": "Mössbauer parameters", "of": {"nucleus": "119Sn"}, "method": {"name": "r²SCAN+rVV10", "program": "dft", "known_error": "In our tests its isomer shifts missed 27 measured ones by 0.12 mm/s on average, and its splittings were typically a quarter off, and too large for tin(II)."}, "notes": ["The parameters are for atoms at rest. Velocities are for the γ ray of 23.87 keV. The splitting has the sign of eQVzz, for the excited level's tabulated quadrupole moment Q of −132 mb (Stone, IAEA, INDC(NDS)-0833, 2021). A site's number counts its element's sites in the structure's order.", "The isomer shift is against CaSnO₃ or SnO₂, from the density at the nucleus by a straight line that is fitted to the measured shifts of 27 sites. How well it ranks similar crystals hasn't been tested.", "Spin–orbit coupling is left out, which can move the gradients at and beside In and Sn. In our tests it moved some heavy elements' by next to nothing, and Bi's in Bi₂Se₃ by over half.", "The remaining notes are on the crystal's structure and ground state.", "The gap of a halide in r²SCAN+rVV10 is typically 25 to 35% too narrow, by our tests."], "values": {"sites": {"Sn1": {"isomer_shift_mm_per_s": 3.79, "quadrupole_splitting_mm_per_s": 0.81, "Vzz_1e21_V_per_m2": -9.82, "asymmetry": 0, "Vzz_axis": "along c"}, "Sn2": {"isomer_shift_mm_per_s": 4.03, "quadrupole_splitting_mm_per_s": 0.49, "Vzz_1e21_V_per_m2": -5.88, "asymmetry": 0, "Vzz_axis": "along c"}}, "mean_isomer_shift_mm_per_s": 3.91}, "structure": {"cell": {"a": 6.875, "c": 20.762}, "sites": [["Li", "3a", 0, 0, 0], ["In", "3a", 0, 0, 0.4693], ["Sn", "3a", 0, 0, 0.1917], ["Sn", "3a", 0, 0, 0.6602], ["Cl", "9b", 0.0076, 0.3977, 0.5913], ["Cl", "9b", 0.0437, 0.7119, 0.7346]], "relaxed_in": "r²SCAN+rVV10", "starting_structure": "a calculated one from the Alexandria database"}, "ground_state": {"method": "r²SCAN+rVV10", "program": "dft", "energy_above_hull_meV_per_atom": 88, "magnetic_order": "none"}, "notes_on_the_results": {"notes": ["By Löwdin's projections, Sn1's valence shell holds 1.86 s and 1.43 p electrons, of which the p orbital along the axis of Vzz holds 0.57 electrons, and the two across it 0.43 each on average; Sn2's valence shell holds 1.88 s and 1.40 p electrons, of which the p orbital along the axis of Vzz holds 0.51 electrons, and the two across it 0.44 each on average. These counts move charge from anions to cations, so they compare only between sites with like neighbours, and to about 0.03 electron. In our tests an imbalance of under 0.2 electron followed the gradient poorly. In a few test crystals an s electron was worth about +3.6 mm/s of shift, and a p electron −0.4."]}, "run_times": {"this_property": ["r²SCAN+rVV10 single point with electric field gradients (10 atoms, 196 k-points): 19 s on 16 vCPUs (Intel Xeon).", "r²SCAN+rVV10 single point (10 atoms, 196 k-points): 8 s on 16 vCPUs (AMD EPYC).", "Together these used 7.2 vCPU-minutes."]}}